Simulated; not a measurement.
{"material": "amorphous Ti₈₈Si₁₂ oxide", "nominal_atomic_percent": {"O": 66.67, "Si": 4.0, "Ti": 29.33}, "how_its_cells_were_made": "The learned potential PET-MAD-S 1.6 cooled 6 melts of about 99 atoms (starting temperature 2900 to 3300 K) at 63 to 72 K/ps, with its pressure corrected to DFT's, to 45% of their starting temperature, and then to 300 K in a few ps. VASP, in r²SCAN+rVV10 without spin, then relaxed each glass's atoms and volume at 0 K. Springs kept the hot anions from pairing. So fast a quench leaves more disorder than a real glass has, and the composition may really crystallise or unmix.", "cell": "Number 6 of 6. One cell's values scatter about the glass's.", "atoms_in_the_cell": {"O": 66, "Si": 4, "Ti": 29}, "structure": {"method": "A learned potential's quench, last relaxed in r²SCAN+rVV10 by our DFT code.", "cubic_cell_side_angstrom": 10.498, "positions_angstrom": {"O": [[0.56, 10.08, 8.41], [6.86, 1.57, 4.79], [7.14, 3.77, 9.24], [1.99, 7.2, 3.98], [0.25, 4.78, 7.19], [0.5, 2.77, 9.27], [8.82, 2.98, 7.36], [2.18, 2.86, 7.1], [1.21, 3.57, 1.47], [8.86, 8.88, 6.3], [0.05, 5.29, 3.13], [2.19, 6.13, 9.24], [7.34, 1.76, 2.16], [4.61, 4.81, 5.1], [6.91, 8.35, 7.93], [8.19, 1.37, 9.92], [2.99, 9.81, 4.57], [4.37, 3.66, 7.87], [9.6, 8.05, 3.38], [3.26, 8.98, 1.99], [7.63, 0.43, 7.34], [7.47, 3.97, 4.15], [9.98, 8.2, 0.25], [4.9, 7.14, 3.19], [5.44, 10.44, 0.92], [7.91, 5.65, 7.5], [1.31, 1.35, 4.0], [7.98, 6.52, 9.97], [5.15, 7.61, 0.69], [4.3, 2.27, 5.63], [2.78, 1.3, 1.47], [9.25, 0.71, 4.58], [5.09, 5.21, 10.1], [9.65, 2.42, 2.41], [1.65, 7.05, 1.3], [0.65, 7.18, 5.99], [4.5, 9.41, 8.93], [0.27, 0.97, 0.53], [5.09, 3.21, 2.97], [6.48, 7.0, 5.54], [2.39, 9.22, 10.19], [3.38, 0.29, 6.98], [8.93, 6.06, 5.29], [7.39, 9.39, 4.05], [2.8, 3.93, 10.15], [3.95, 7.87, 5.9], [5.24, 6.13, 7.9], [2.77, 1.25, 9.26], [3.29, 5.37, 1.81], [0.94, 9.75, 2.43], [6.23, 5.37, 1.81], [6.64, 3.74, 6.43], [0.24, 1.37, 6.56], [5.74, 9.96, 5.99], [4.49, 0.71, 3.38], [10.06, 7.27, 8.35], [1.99, 8.35, 7.46], [5.62, 1.35, 8.37], [10.43, 5.58, 10.4], [9.72, 3.32, 4.78], [7.39, 7.71, 2.09], [0.72, 9.65, 5.53], [1.98, 3.94, 4.43], [8.69, 10.0, 1.79], [5.15, 2.69, 0.56], [2.86, 5.55, 6.85]], "Si": [[8.27, 8.82, 2.82], [0.33, 0.7, 5.12], [9.56, 6.86, 9.92], [5.98, 6.96, 1.97]], "Ti": [[3.03, 3.87, 5.84], [4.36, 0.41, 5.17], [2.44, 9.92, 8.48], [7.45, 2.12, 8.47], [5.98, 9.9, 7.84], [6.75, 5.48, 9.09], [1.06, 8.76, 0.95], [5.52, 1.56, 1.9], [8.35, 2.36, 3.74], [1.21, 6.2, 7.59], [4.35, 9.19, 0.34], [2.27, 8.34, 5.48], [4.81, 4.3, 1.39], [1.64, 2.17, 0.18], [4.89, 6.38, 6.13], [8.34, 4.32, 6.07], [3.16, 7.15, 2.58], [0.27, 2.9, 7.56], [5.81, 3.36, 4.8], [10.32, 6.67, 4.27], [7.69, 10.49, 5.48], [7.83, 7.31, 6.65], [2.47, 0.2, 2.84], [1.64, 5.21, 0.53], [3.76, 5.07, 8.84], [0.51, 3.56, 3.34], [3.85, 1.91, 7.92], [9.02, 1.11, 1.06], [0.02, 8.87, 7.23]]}}, "density": {"method": "The volume that VASP's r²SCAN+rVV10 gave after the learned potential's quench.", "known_error": "It was 4% from the measured density (root mean square) in 45 oxide glasses and dense films.", "g_per_cm3": 3.67}, "thermal_conductivity": {"method": "Calculated by the harmonic theory of Allen and Feldman, in r²SCAN+rVV10 without spin, by our plane-wave PAW DFT code. That relaxed the cell's atoms again at its volume, to 0.003 eV/Å, and found its force constants by perturbation theory, at 500 eV and Γ. They were interpolated to 4×4×4 wavevectors, with the long-ranged forces of the Born charges. A mode's diffusivity sums its couplings to the others by the heat flux, and we gave that sum's delta function a Gaussian's standard deviation of 1.3 meV, which is four spacings of the lower half of the modes. The modes have Bose–Einstein statistics, and the structure is frozen at every temperature. Anharmonicity, the long free paths of sound waves, any electrons' heat and a film's interfaces are left out.", "known_error": "It usually reads low, and it failed its check on films. For about 55 bulk oxide glasses at room temperature, it gave a median 0.8 of the measured value, and 0.65 to 1.1 for eight in ten. About a quarter of those were measured as diffusivities, which we multiplied by our own heat capacities. For 19 oxide and nitride films the median was 0.8 too, but that range was 0.5 to 1.6, and it predicted the changes between one laboratory's films no better than assuming none. In–Zn and In–Ga–Zn oxides read 0.45 to 0.75, and no oxide of Hf or Zr could be checked. Other temperatures are nearly unchecked, and the cold values can be much lower still, as Si₃N₄'s was at 100 K.", "at_300_k_w_per_m_k": 1.11, "along_x_y_and_z_at_300_k_w_per_m_k": [1.11, 1.16, 1.05], "by_temperature_w_per_m_k": {"100 K": 0.494, "150 K": 0.724, "200 K": 0.894, "250 K": 1.02, "300 K": 1.11, "400 K": 1.22, "500 K": 1.29, "600 K": 1.33}}, "dielectric_response": {"method": "Perturbation theory in r²SCAN+rVV10 by our DFT code, on a shifted 2×2×2 mesh, with the ions' part from the harmonic modes at Γ. One soft mode can dominate that part in a cell.", "known_error": "These weren't themselves checked against measurements. In 356 oxide cells both constants were a median 2% above those of a method in VASP, whose static constant erred by about 25% against measured oxides. That one was 1.6 to 1.8 times too high for five of nine films with much La or Zr, and only 0.4 to 0.6 of the four highest measured constants, those of Nb₂O₅, SrTa₂O₆, LaLuO₃ and a bismuth borate.", "electronic_dielectric_constant": 4.99, "static_dielectric_constant": 23.9, "mean_born_charges_e": {"O": -2.51, "Si": 4.27, "Ti": 5.13}}, "run_times": ["r²SCAN+rVV10 relaxation, perturbation theory with a field and Allen–Feldman sums in our DFT code (99 atoms): 499 s on 16 vCPUs (AMD EPYC)."]}